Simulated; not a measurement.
{"formula": "LiNpHfS4", "space_group": "Imma", "property": "Mössbauer parameters", "of": {"nucleus": "237Np"}, "method": {"name": "r²SCAN", "program": "dft", "known_error": "In our tests its isomer shifts missed 6 measured ones by 6 mm/s on average, of a range of 92."}, "notes": ["The parameters are for atoms at rest. They are calculated with harder PAW data than usual. Velocities are for the γ ray of 59.54 keV. The coupling is eQVzz, for the ground level's tabulated quadrupole moment Q of +3886 mb (Stone, IAEA, INDC(NDS)-0833, 2021).", "The isomer shift is against NpAl₂, from the density at the nucleus by a straight line that is fitted to the measured shifts of 6 sites. So few sites, of which only one is in a metal, make the known error itself unsure. The one of Np(VI) was missed by 16 mm/s when it was left out of the fit. We haven't compared this nucleus's calculated couplings with measured ones.", "Spin–orbit coupling is left out, which can move the gradients at and beside Np and Hf. In our tests it moved some heavy elements' by next to nothing, and Bi's in Bi₂Se₃ by over half.", "The gradients are those of the magnetic state, whose order, uneven filling of the orbitals or slight distortion can give a site a gradient or an asymmetry that the structure's symmetry forbids.", "The remaining notes are on the crystal's structure and ground state.", "A partly filled 5f shell has several states in r²SCAN, and a calculation can end in one that is up to 0.1 eV per atom above the lowest, with another gap and another ranking of the magnetic orders.", "The ground state's moments on neptunium are the spins alone, without the orbital moments that spin–orbit coupling brings. The real moments on neptunium, and their order, may be quite different, or they may vanish.", "r²SCAN puts the filled 5f levels of neptunium too high and the empty ones too low, which can close a gap, and then makes its magnetic order unreliable.", "r²SCAN can give a metal moments that are too large, or that the real one lacks, and can choose the wrong order."], "caution": "The crystal's structure or ground state is in some doubt; see the notes after the results.", "structure": {"cell": {"a": 7.489, "b": 8.093, "c": 11.068}, "sites": [["Li", "4e", 0, 0.25, 0.6222], ["Np", "4a", 0, 0, 0], ["Hf", "4c", 0.25, 0.25, 0.25], ["S", "8h", 0, 0.0305, 0.2519], ["S", "8i", 0.2509, 0.25, 0.0206]], "relaxed_in": "r²SCAN", "starting_structure": "a calculated one from the Alexandria database"}, "values": {"sites": {"Np": {"isomer_shift_mm_per_s": 19, "quadrupole_coupling_mm_per_s": null}}}, "ground_state": {"method": "r²SCAN", "program": "dft", "energy_above_hull_meV_per_atom": 35, "magnetic_order": "ferromagnetic", "kind_of_order_is_decided_in_this_method": false}, "notes_on_the_results": {"notes": ["At Np the calculation gives a quadrupole coupling eQVzz of −39.43 mm/s, from Vzz = −20.1 at 48° to its shortest bond (to S) and η = 0.56, with Vzz in 10²¹ V/m².", "No quadrupole coupling is given as a value, since the f shell may be partly filled, and this calculation can't be relied on for which of its orbitals are filled.", "No hyperfine field is given, since at Np it usually comes mostly from the 5f electrons' orbital moment, which needs spin–orbit coupling.", "The remaining notes are on the crystal's structure and ground state.", "The magnetic order is undecided, since the lowest states are too close to rank with confidence.", "The ground state's bands, in r²SCAN, touch or overlap only slightly, and that functional can close a real gap.", "Spin–orbit coupling takes the ground state's density of states at the Fermi level from 0.04 to 0.07 per eV per atom."]}, "run_times": {"this_property": ["r²SCAN single point with electric field gradients, 2 runs (14 atoms, spin-polarised, 800 eV cutoff): 1.8 min (288 k-points) and 4.4 min (576 k-points) on 16 vCPUs (Intel Xeon)."]}}